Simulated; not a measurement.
{"series": "Ions by the loss of CO from Al(CO)X3, in the gas", "what_changes": "the ligand X", "about": "These values are gathered from the members' own records, and the series may have further members that aren't given here. A pair of members is compared in the methods that have both. The methods disagree on it if two put it in opposite orders, each by more than any stated margin, and it's otherwise too close to tell if one is within that margin. Signs are counted likewise. A percentage is null where the mean size is within the margin. Agreement between methods doesn't show that they're right.", "quantities": [{"quantity": "the threshold at 0 K of dissociative ionisation, in eV", "methods_and_checks": ["A threshold is the least energy that an electron has to bring for the parts at rest, with no barrier or resonance calculated, and a negative one means that the step gives out energy. Single points in PySCF, in a triple-zeta basis with diffuse functions (quadruple zeta for CCSD(T)), on ωB97X-D3(BJ) structures, with a shared spin–orbit shift and, unless the value is vertical, zero-point energy. A member may never have been made. Each ion has the lowest form that any start reached. Other isomers weren't searched for, and may lie lower. The check that follows covers only the members that are marked as within it. On 16 measured thresholds of dissociative ionisation (of halomethanes, three hydrides and three carbonyls), ωB97M-V is off by a mean of 0.25 eV (2.1%), which passes the limit of 3% that was set beforehand, as do its trends."], "members": [{"member": "e⁻ + AlH3(CO) → AlH3⁺ + CO + 2 e⁻ (X = H)", "ωB97M-V": 10.77, "PBE0-D3(BJ)": 10.75, "r²SCAN-D4": 10.73, "B2GP-PLYP-D3(BJ)": 10.74, "CCSD(T)": 10.85}, {"member": "e⁻ + AlMe3(CO) → AlMe3⁺ + CO + 2 e⁻ (X = Me)", "ωB97M-V": 9.16, "PBE0-D3(BJ)": 9.09, "r²SCAN-D4": 9.03, "B2GP-PLYP-D3(BJ)": 9.13, "CCSD(T)": 9.26}, {"member": "e⁻ + AlF3(CO) → AlF3⁺ + CO + 2 e⁻ (X = F)", "note": "ωB97M-V is 0.42 eV from CCSD(T) for this value, so the main value is unsure.", "ωB97M-V": 14.73, "PBE0-D3(BJ)": 14.61, "r²SCAN-D4": 14.42, "B2GP-PLYP-D3(BJ)": 15.0, "CCSD(T)": 15.15}, {"member": "e⁻ + AlCl3(CO) → AlCl3⁺ + CO + 2 e⁻ (X = Cl)", "ωB97M-V": 11.85, "PBE0-D3(BJ)": 11.76, "r²SCAN-D4": 11.7, "B2GP-PLYP-D3(BJ)": 11.89, "CCSD(T)": 12.01}, {"member": "e⁻ + AlBr3(CO) → AlBr3⁺ + CO + 2 e⁻ (X = Br)", "ωB97M-V": 10.87, "PBE0-D3(BJ)": 10.8, "r²SCAN-D4": 10.79, "B2GP-PLYP-D3(BJ)": 10.89, "CCSD(T)": 10.99}], "agreement": {"margin": 0.05, "all methods": {"on_each_member's_sign": {"agree": 5, "disagree": 0}, "on_each_pair's_order": {"agree": 9, "disagree": 0, "too_close_to_tell": 1}}, "PBE0-D3(BJ) against ωB97M-V": {"on_each_member's_sign": {"agree": 5, "disagree": 0}, "on_each_pair's_order": {"agree": 9, "disagree": 0, "too_close_to_tell": 1}, "mean_difference": -0.074, "mean_absolute_difference_as_percent_of_the_mean_size": 0.6, "mean_absolute_difference_in_changes_between_members_as_percent_of_their_mean_size": 1.8}, "r²SCAN-D4 against ωB97M-V": {"on_each_member's_sign": {"agree": 5, "disagree": 0}, "on_each_pair's_order": {"agree": 10, "disagree": 0}, "mean_difference": -0.142, "mean_absolute_difference_as_percent_of_the_mean_size": 1.2, "mean_absolute_difference_in_changes_between_members_as_percent_of_their_mean_size": 5.0}, "B2GP-PLYP-D3(BJ) against ωB97M-V": {"on_each_member's_sign": {"agree": 5, "disagree": 0}, "on_each_pair's_order": {"agree": 10, "disagree": 0}, "mean_difference": 0.054, "mean_absolute_difference_as_percent_of_the_mean_size": 0.7, "mean_absolute_difference_in_changes_between_members_as_percent_of_their_mean_size": 5.5}, "CCSD(T) against ωB97M-V": {"on_each_member's_sign": {"agree": 5, "disagree": 0}, "on_each_pair's_order": {"agree": 10, "disagree": 0}, "mean_difference": 0.176, "mean_absolute_difference_as_percent_of_the_mean_size": 1.5, "mean_absolute_difference_in_changes_between_members_as_percent_of_their_mean_size": 6.1}}}, {"quantity": "the threshold at 0 K of dissociative attachment, with the electron on what remains, in eV", "methods_and_checks": ["A threshold is the least energy that an electron has to bring for the parts at rest, with no barrier or resonance calculated, and a negative one means that the step gives out energy. Single points in PySCF, in a triple-zeta basis with diffuse functions (quadruple zeta for CCSD(T)), on ωB97X-D3(BJ) structures, with a shared spin–orbit shift and, unless the value is vertical, zero-point energy. A member may never have been made. Each ion has the lowest form that any start reached. Other isomers weren't searched for, and may lie lower. Thresholds of attachment aren't checked against measurements."], "members": [{"member": "e⁻ + AlH3(CO) → AlH3⁻ + CO (X = H)", "ωB97M-V": 0.14, "PBE0-D3(BJ)": 0.03, "r²SCAN-D4": 0.0, "B2GP-PLYP-D3(BJ)": 0.15, "CCSD(T)": 0.03}, {"member": "e⁻ + AlMe3(CO) → AlMe3⁻ + CO (X = Me)", "ωB97M-V": 0.46, "PBE0-D3(BJ)": 0.35, "r²SCAN-D4": 0.32, "B2GP-PLYP-D3(BJ)": 0.41, "CCSD(T)": 0.31}, {"member": "e⁻ + AlF3(CO) → AlF3⁻ + CO (X = F)", "ωB97M-V": -0.26, "PBE0-D3(BJ)": -0.42, "r²SCAN-D4": -0.4, "B2GP-PLYP-D3(BJ)": -0.31, "CCSD(T)": -0.34}, {"member": "e⁻ + AlCl3(CO) → AlCl3⁻ + CO (X = Cl)", "ωB97M-V": -0.78, "PBE0-D3(BJ)": -0.89, "r²SCAN-D4": -0.9, "B2GP-PLYP-D3(BJ)": -0.81, "CCSD(T)": -0.86}, {"member": "e⁻ + AlBr3(CO) → AlBr3⁻ + CO (X = Br)", "ωB97M-V": -1.01, "PBE0-D3(BJ)": -1.09, "r²SCAN-D4": -1.1, "B2GP-PLYP-D3(BJ)": -1.02, "CCSD(T)": -1.08}], "agreement": {"margin": 0.05, "all methods": {"on_each_member's_sign": {"agree": 4, "disagree": 0, "too_close_to_tell": 1}, "on_each_pair's_order": {"agree": 10, "disagree": 0}}, "PBE0-D3(BJ) against ωB97M-V": {"on_each_member's_sign": {"agree": 4, "disagree": 0, "too_close_to_tell": 1}, "on_each_pair's_order": {"agree": 10, "disagree": 0}, "mean_difference": -0.114, "mean_absolute_difference_as_percent_of_the_mean_size": 21.5, "mean_absolute_difference_in_changes_between_members_as_percent_of_their_mean_size": 4.1}, "r²SCAN-D4 against ωB97M-V": {"on_each_member's_sign": {"agree": 4, "disagree": 0, "too_close_to_tell": 1}, "on_each_pair's_order": {"agree": 10, "disagree": 0}, "mean_difference": -0.126, "mean_absolute_difference_as_percent_of_the_mean_size": 23.8, "mean_absolute_difference_in_changes_between_members_as_percent_of_their_mean_size": 3.1}, "B2GP-PLYP-D3(BJ) against ωB97M-V": {"on_each_member's_sign": {"agree": 5, "disagree": 0}, "on_each_pair's_order": {"agree": 10, "disagree": 0}, "mean_difference": -0.026, "mean_absolute_difference_as_percent_of_the_mean_size": 5.7, "mean_absolute_difference_in_changes_between_members_as_percent_of_their_mean_size": 4.1}, "CCSD(T) against ωB97M-V": {"on_each_member's_sign": {"agree": 4, "disagree": 0, "too_close_to_tell": 1}, "on_each_pair's_order": {"agree": 10, "disagree": 0}, "mean_difference": -0.098, "mean_absolute_difference_as_percent_of_the_mean_size": 18.5, "mean_absolute_difference_in_changes_between_members_as_percent_of_their_mean_size": 4.9}}}]}